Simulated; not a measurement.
{"formula": "YHg2", "space_group": "P6/mmm", "property": "relaxed structure and formation energy", "method": {"name": "r²SCAN", "program": "our DFT code", "known_error": "On alloys and other crystals with few anions or none in our tests, it missed measured formation enthalpies by 0.05 eV per atom and volumes by 1.5% on average. Its competing phases and elements may have used one too. Put on one zero, their energies agreed within 0.13 meV per atom in nine of ten, but about one magnetic run in fifty ended in another state."}, "notes": ["A learned potential took the relaxation's first steps, and DFT finished it. No distortion of lower symmetry was looked for, except any that an order of spins or orbitals brings, so the crystal may be unstable against one.", "The values with spin–orbit coupling rest on a further run, with no atom moved and the spins started along c. All the others leave it out. In our tests on six compounds, our DFT code and VASP differed by 0.01 eV per atom on average in the coupling's effect on the formation energy.", "The hull is built from a list of measured and predicted phases of these elements, in the same method. Most of those were relaxed by a learned potential and then loosely by DFT, which in a few left the potential's cell as it was.", "In our tests the cohesive energies of 22 transition metals missed by 0.4 eV per atom on average, and a compound carries its elements' errors in proportion.", "The states at the Fermi level are averaged over about 0.1 eV."], "caution": "Some of these results are doubtful; see the notes after them.", "values": {"formation_energy_eV_per_atom": -0.495, "energy_above_hull_meV_per_atom": 8, "cohesive_energy_eV_per_atom": 2.18, "band_gap_eV": 0.0, "states_at_fermi_level_per_eV_per_atom": 0.52, "unenhanced_sommerfeld_coefficient_mJ_per_K2_per_mol_of_atoms": 1.24, "density_g_per_cm3": 11.38, "volume_Å3_per_atom": 23.84, "magnetic_order": "ferromagnetic", "kind_of_order_is_decided_in_this_method": true, "net_moment_μB_per_formula_unit": 0.24, "formation_energy_with_spin_orbit_eV_per_atom": -0.576, "band_gap_with_spin_orbit_eV": 0.0, "states_at_fermi_level_with_spin_orbit_per_eV_per_atom": 0.52, "dimensions_of_bonding": 3, "is_polar": false, "nearest_neighbours_Å": {"Hg–Hg": 2.81, "Y–Hg": 3.31}, "neighbours": {"Y": "12 Hg at 3.31 Å and 2 Y at 3.49 Å", "Hg": "5 Hg (3 at 2.81 and 2 at 3.49 Å) and 6 Y at 3.31 Å"}, "lowest_mixture_of_other_formulas": [{"formula": "Y3Hg5", "space_group": "Cmcm", "share_of_atoms": 0.667, "formation_energy_eV_per_atom": -0.542, "structure_is_from": "Alexandria"}, {"formula": "YHg3", "space_group": "P6_3/mmc", "share_of_atoms": 0.333, "formation_energy_eV_per_atom": -0.423, "structure_is_from": "the Materials Project"}], "energy_above_that_mixture_meV_per_atom": 8}, "measured": ["Measured at an unlisted temperature: a = 4.771 Å and c = 3.536 Å (Monatshefte für Chemie 95, 1504, 1964; COD 1522355). The relaxed volume is 2.6% larger.", "Measured: volume 23.23 Å³/atom (diffraction)."], "structure": {"cell": {"a": 4.867, "c": 3.487}, "sites": [["Y", "1a", 0, 0, 0], ["Hg", "2d", "1/3", "2/3", 0.5]], "relaxed_in": "r²SCAN", "before_relaxation": {"source": "a measured one from the Crystallography Open Database", "space_group": "P6/mmm", "cell": {"a": 4.771, "c": 3.536}, "sites": [["Y", "1a", 0, 0, 0], ["Hg", "2d", "1/3", "2/3", 0.5]]}}, "notes_on_the_results": {"notes": ["The formation energy is relative to hcp Y (ferromagnetic in r²SCAN, unlike the real metal; the moments lower it by about 40 meV per atom) and solid Hg.", "Learned potentials relaxed some other structures of this formula and put them higher, and DFT didn't calculate them, so one may still be lower. The nearest is in space group P-62m, and is estimated to lie about 5 meV per atom higher.", "The relaxed crystal is itself among the listed phases, one from the Materials Project, and the Materials Project or the COD lists a sample in its space group.", "DFT often gives a metal weak moments that the real one lacks, so this one's may not be real."]}, "run_times": {"relaxation_and_ground_state": ["Our DFT code, r²SCAN single point, 8 runs: from 4 s (3 atoms, 175 k-points, spin-polarised) to 20 s (6 atoms, 352 k-points, spin-polarised, light settings) on 4 vCPUs (AMD EPYC), summing to 75 s.", "Our DFT code, r²SCAN relaxation (3 atoms, 704 k-points, spin-polarised, 5 steps): 16 s on 4 vCPUs (AMD EPYC).", "Our DFT code, r²SCAN relaxation, 2 runs (3 atoms, 3,724 k-points, 5 steps): 7 s and 16 s (spin-polarised) on 16 vCPUs (AMD EPYC).", "Our DFT code, r²SCAN single point with band energies (3 atoms, 3,724 k-points, bands at 258 k-points, spin-polarised): 24 s on 4 vCPUs (AMD EPYC).", "Our DFT code, r²SCAN single point with density of states (3 atoms, 2,448 k-points, spin-polarised): 18 s on 4 vCPUs (AMD EPYC).", "Our DFT code, r²SCAN+SOC single point with density of states (3 atoms, 2,448 k-points): 42 s on 16 vCPUs (AMD EPYC).", "Together these used 26 vCPU-minutes."]}}